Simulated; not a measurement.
{"formula": "Sc2CuB6", "space_group": "Pbam", "property": "orbital make-up of the electronic states", "method": {"name": "r²SCAN, with Löwdin's projections of the states", "program": "our DFT code", "known_error": "In our tests on 61 crystals, our DFT code and VASP agreed within 0.05 eV on a centre and 1 point on a share nine times in ten, but another choice of orbitals often changes a share by 10 to 60% of itself, and typically moves a centre by 0.1 eV, or by 0.3 for an early metal's d and 0.7 for a metal's p."}, "notes": ["Our DFT code projects the states on free atoms' orbitals, made orthogonal by Löwdin's method, and our own script averages over energy, so counts and shares are approximate.", "A shell's centre is the mean energy of the middle 80% of its filled states, over all its element's atoms, and its marks are the means around their 10% and 90% points. Its count includes its share of the bonds, so a formally empty shell has one too.", "Energies are from the Fermi level, and states are counted down to −12 eV, or −17 for Sc 3d and B 2p. A shell may have gaps between its marks, so its centre is a mean and needn't be a level. Weight in a distant band can pull a mark far out, and the centre too.", "Densities of states are of both spins, and are converged to about 5%, except beside narrow peaks and in dips. Those at the Fermi level are averaged over about 0.1 eV, so beside a steep edge they take in its tail.", "The rest of the states lies in shells that aren't named, such as most elements' outer s, or in no orbital, as between the atoms. Most metals' empty p shells aren't projected on, so their neighbours' counts and shares take in part of that weight.", "The d shell of Sc is wide enough to take in part of the neighbours' states, so its weight in the filled states and at the Fermi level can be too high."], "structure": {"cell": {"a": 8.857, "b": 11.179, "c": 3.417}, "sites": [["Sc", "4g", 0.056, 0.13, 0], ["Sc", "4g", 0.1767, 0.4146, 0], ["Cu", "4g", 0.1412, 0.6789, 0], ["B", "4h", 0.0185, 0.2886, 0.5], ["B", "4h", 0.0521, 0.5639, 0.5], ["B", "4h", 0.1029, 0.9726, 0.5], ["B", "4h", 0.1337, 0.82, 0.5], ["B", "4h", 0.2029, 0.2396, 0.5], ["B", "4h", 0.2482, 0.0794, 0.5]], "relaxed_in": "r²SCAN", "starting_structure": "a calculated one from the Open Quantum Materials Database"}, "values": {"filled_shells": {"Sc 3d": {"electrons_per_atom": 1.8, "centre_eV": -3.13, "lower_mark_eV": -8.4, "upper_mark_eV": -0.5}, "Cu 3d": {"electrons_per_atom": 9.5, "centre_eV": -3.94, "lower_mark_eV": -5.4, "upper_mark_eV": -2.0}, "B 2p": {"electrons_per_atom": 2.6, "centre_eV": -4.26, "lower_mark_eV": -9.1, "upper_mark_eV": -1.1}}, "states_at_the_fermi_level_per_eV_per_atom": 0.29, "mean_states_per_eV_per_atom_in_ranges_from_the_fermi_level": {"−1.5 to 0 eV": 0.29, "−0.3 to 0 eV": 0.31, "0 to 0.3 eV": 0.2, "0 to 1.5 eV": 0.17}, "shares_at_the_fermi_level_percent": {"B 2p": 48, "Sc 3d": 33, "Cu 3d": 13, "the rest": 6}, "states_at_the_fermi_level_per_eV_per_atom_of_its_element": {"Sc 3d": 0.43, "Cu 3d": 0.34, "B 2p": 0.21}}, "ground_state": {"method": "r²SCAN", "program": "our DFT code", "energy_above_hull_meV_per_atom": 8, "magnetic_order": "none"}, "notes_on_the_results": {"notes": ["Within 1.5 eV of the Fermi level the density of states, per eV and atom and averaged over about 0.1 eV, is highest (0.36) at −0.80 eV. Within 1.5 eV of the Fermi level it is lowest (0.13) at +1.10 eV."]}, "run_times": {"this_property": ["Our DFT code, r²SCAN single point with density of states (36 atoms, 160 k-points, 912-point k-mesh for the density of states): 2.3 min on 16 vCPUs (Intel Xeon)."]}}